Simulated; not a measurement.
{"formula": "Pb3Ga3Ge2SbO14", "space_group": "P321", "property": "effective masses", "method": {"name": "r²SCAN without spin–orbit coupling or phonons, as the bare bands' conductivity masses, averaged over each edge's carriers at 300 K", "program": "The DFT code and BoltzTraP2 26.3.1", "known_error": "Without spin–orbit coupling, masses in compounds of Tl, Pb, Bi, Po or At can be far off, and in our tests on two lead chalcogenides were about four times the measured ones or more."}, "notes": ["A carrier's mass is the harmonic mean over directions.", "The distance to the next band is the least at one k-point, among the states within 0.1 eV of the edge.", "Spin–orbit coupling on its heavy atoms can change the masses markedly.", "Coordinates of k are in the reciprocal axes of the conventional cell.", "The remaining notes are on the crystal's structure and ground state.", "The gap in r²SCAN is typically 20 to 30% too narrow, by our tests.", "With spin–orbit coupling a gap in r²SCAN is usually too narrow, so it needn't be nearer the real one than the gap without."], "structure": {"cell": {"a": 8.465, "c": 5.126}, "sites": [["Pb", "3e", 0.4207, 0, 0], ["Ga", "3f", 0.7523, 0, 0.5], ["Ge", "2d", "1/3", "2/3", 0.4758], ["Sb", "1a", 0, 0, 0], ["O", "2d", "1/3", "2/3", 0.8114], ["O", "6g", 0.0903, 0.2164, 0.7692], ["O", "6g", 0.1655, 0.7041, 0.3308]], "relaxed_in": "r²SCAN", "starting_structure": "a calculated one from the Materials Cloud three-dimensional crystals database, as copied in the data set Massive Atomic Diversity"}, "values": {"electron_mass_mₑ": 0.53, "electron_masses_by_direction_mₑ": {"in the ab plane": 0.49, "along c": 0.66}, "electron_density_of_states_mass_mₑ": 0.53, "effective_density_of_conduction_states_at_300_K_per_cm3": 9.6e+18, "conduction_bottom_at": "A", "distance_to_the_next_conduction_band_eV": 1.75, "hole_mass_mₑ": 2.2, "hole_masses_by_direction_mₑ": {"in the ab plane": 2.1, "along c": 2.5}, "hole_density_of_states_mass_mₑ": 3.0, "effective_density_of_valence_states_at_300_K_per_cm3": 1.3e+20, "valence_top_at": "near k = (0, 0, 0.2)", "distance_to_the_next_valence_band_eV": 0.0}, "ground_state": {"method": "r²SCAN", "program": "dft", "energy_above_hull_meV_per_atom": 0, "magnetic_order": "none"}, "run_times": {"this_property": ["r²SCAN single point with band energies, 5 runs (23 atoms, 36 k-points): from 13 s (bands at 31 k-points) to 65 s (bands at 320 k-points) on 16 vCPUs (AMD EPYC), summing to 3.1 min.", "r²SCAN single point with band energies (23 atoms, 36 k-points, bands at 4 k-points): 22 s on 4 vCPUs (AMD EPYC).", "BoltzTraP2, band interpolation and Boltzmann transport (23 atoms, 4 bands, 199 irreducible k-points): 10 s on 4 vCPUs (AMD EPYC).", "Together these used 53 vCPU-minutes."]}}